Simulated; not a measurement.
{"formula": "Mg5Se4S", "space_group": "Immm", "property": "band gap under pressure", "method": {"name": "r²SCAN, from cells of slightly less and more volume with the shape and atoms relaxed, at 0 K", "program": "dft", "known_error": "In our tests of r²SCAN on nine mostly stiff crystals without moments, the gap's dE/d ln V was on average 1.0 eV from the measured one and its dE/dP 7 meV per GPa, though a soft crystal's error per GPa can be many times that."}, "notes": ["The remaining notes are on the crystal's structure and ground state.", "The gap in r²SCAN is typically 20 to 30% too narrow, by our tests."], "values": {"gap_slope_with_pressure_meV_per_GPa": 26.3, "gap_slope_with_log_volume_eV": -1.8, "least_direct_gap_slope_with_log_volume_eV": -1.83, "hydrostatic_bulk_modulus_GPa": 68.5}, "structure": {"cell": {"a": 3.83, "b": 5.422, "c": 19.167}, "sites": [["Mg", "2a", 0, 0, 0], ["Mg", "4i", 0, 0, 0.2016], ["Mg", "4i", 0, 0, 0.4055], ["Se", "4j", 0.5, 0, 0.0991], ["Se", "4j", 0.5, 0, 0.302], ["S", "2d", 0.5, 0, 0.5]], "relaxed_in": "r²SCAN", "starting_structure": "a calculated one from the Alexandria database"}, "ground_state": {"method": "r²SCAN", "program": "dft", "energy_above_hull_meV_per_atom": 17, "band_gap_eV": 2.5, "magnetic_order": "none"}, "notes_on_the_results": {"notes": ["With 2% less and more volume (steps of 0.02 in ln V), and the shape and atoms relaxed, the pressure changes by +1.43 and −1.32 GPa, which is a bulk modulus of 68.5 GPa. Each 1% of volume changes a by 0.33%, b by 0.33% and c by 0.33%.", "The r²SCAN gap changes by +36 meV when squeezed and by −36 meV when stretched, so dE/d ln V is −1.80 eV and dE/dP is 26.3 meV per GPa.", "The least direct gap changes by +37 meV when squeezed and by −37 meV when stretched, so its dE/d ln V is −1.83 eV and its dE/dP is 26.7 meV per GPa."]}, "run_times": {"this_property": ["r²SCAN relaxation in a fixed cell, 6 runs (10 atoms, 240 k-points): from 6 s (2 steps) to 10 s (3 steps) on 16 vCPUs (AMD EPYC), summing to 44 s.", "r²SCAN single point with band energies, 3 runs (10 atoms, 48 k-points, bands at 38 k-points): 11 to 14 s each on 4 vCPUs (AMD EPYC), summing to 38 s.", "Together these used 14 vCPU-minutes."]}}